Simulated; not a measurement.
{"formula": "Ba2Pd6InBi", "space_group": "C2/m", "property": "optical response and colour of a metal", "method": {"name": "r²SCAN", "program": "dft", "known_error": "In our tests on 21 metals, its reflectance near 633 nm missed the measured one by 4 percentage points in the median, but by 19 to 28 in copper, TiN and AuAl₂, and in an earlier test by 38 in VN."}, "notes": ["The spectrum is that of independent particles, without local fields or spin–orbit coupling. The free electrons' damping isn't calculated, but taken as 0.1 eV. The transitions between bands are smeared by 0.1 eV, and their lifetimes, which would smooth peaks and dips, are left out.", "A reflectance is a flat surface's at normal incidence, and the colour is that of its mirror reflection in daylight. They and ε are means over polarisations. The film is free-standing and has that mean ε, and the sunlight is AM1.5G. The sphere is far smaller than the wavelength, and a value for a range is a mean over photon energy.", "The lowest plasmon is taken as the first energy at which ε₁ rises through zero with an ε₂ under 2, or under 5 if that zero is sharp. The strongest peak of energy loss can lie far higher. Over 8 eV ε₁ often grazes zero, so the plasmon can be many eV wide, and another zero could have counted. Its energy hasn't been tested against measurement."], "structure": {"cell": {"a": 13.02, "b": 5.723, "c": 9.044, "beta": 133.28}, "sites": [["Ba", "4i", 0.2537, 0, 0.7123], ["Pd", "4i", 0.2468, 0, 0.0958], ["Pd", "8j", 0.0231, 0.2437, 0.7729], ["In", "2a", 0, 0, 0], ["Bi", "2d", 0, 0.5, 0.5]], "relaxed_in": "r²SCAN", "starting_structure": "a calculated one from the Alexandria database"}, "values": {"unscreened_plasma_energy_of_free_electrons_eV": 2.59, "least_unscreened_plasma_energy_over_polarisations_eV": 1.96, "polarisation_of_plasmon_and_onset": "in the direction in which the crystal conducts best", "lowest_plasmon_eV": 21.09, "interband_onset_eV": null, "reflectance_percent": {"450 nm": 53, "550 nm": 54, "633 nm": 52, "650 nm": 51}, "permittivity_at_633_nm": {"ε1": 1.7, "ε2": 20}, "interband_ε2": {"0.5 eV": 36, "0.75 eV": 32, "1 eV": 28, "1.25 eV": 19, "1.5 eV": 20, "2 eV": 20, "3 eV": 8.7, "5 eV": 4.3}, "colour_CIELAB": {"L*": 78, "a*": -1, "b*": 0, "C*": 1}, "sunlight_absorbed_by_an_opaque_piece_percent": 47, "daylight_through_a_10_nm_film_percent": 25, "width_of_hyperbolic_range_eV": 0.0, "absorption_of_a_small_sphere_in_water_um2_per_um3": {"400 to 700 nm": 20, "700 to 1350 nm": 6.2}, "mean_interband_ε2_from_800_to_2500_nm": 26}, "ground_state": {"method": "r²SCAN", "program": "dft", "energy_above_hull_meV_per_atom": 93, "magnetic_order": "none"}, "notes_on_the_results": {"notes": ["The free electrons' plasma energy is 2.59 eV (2.9 along b, 2.9 nearly perpendicular to the ab plane and 2.0 at 9° from a). The plasmon is given for light polarised in the direction in which the crystal conducts best. That polarisation's ε₁ first rises through zero at 1.09 eV, but with an ε₂ of 18 that is too damped to count as a plasmon. The lowest zero that is sharp, or has little loss, is the plasmon at 21.09 eV.", "For light polarised in the direction in which the crystal conducts best, the ε₂ of the transitions between bands is already over 1 at 0.3 eV, the lowest energy that is looked at, so no onset is given. A clear window, in which it stays under 1 just above the plasmon, is looked for only where the plasmon lies under 5 eV.", "At 633 nm, by axis, ε is −0.46 + 20i at 25° from c, 2.0 + 17i along b and 3.5 + 22i at 19° from a. Depending on the polarisation, the reflectance runs from 49 to 54%, a contrast of 4 points by the unrounded values.", "The absorption of a small sphere of it in water has no strong, clear peak between 0.5 and 5 eV, but rises to 79 μm² per μm³ by 5 eV. The sphere's plasmon needs ε₁ near −3.5 and a small ε₂.", "From 5.18 eV to 7.77 eV, ε₁ is negative for one polarisation and positive for another, and that is the widest of several such stretches. But to count as hyperbolic it has to be larger in size than ε₂ in both, and no such range is 0.05 eV wide. Within that stretch it comes nearest at 6.34 eV, where ε is −0.59 + 3.1i at 4° from c and 0.67 + 3.5i along b."]}, "run_times": {"this_property": ["r²SCAN single point with independent-particle optics (10 atoms, 256 k-points, 128-point k-mesh for the optics, 188 bands, k·p interpolation between the k-points): 70 s on 16 vCPUs (Intel Xeon)."]}}